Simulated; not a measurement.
{"formula": "Cu2TaF8", "space_group": "P-3m1", "property": "plasma frequency and Fermi velocity", "method": {"name": "r²SCAN+U (U = 3 eV on Cu)", "program": "The DFT code and BoltzTraP2 26.3.1", "known_error": "In our tests on 28 metals, its plasma frequencies missed the measured ones by 13% in the median and were mostly too high, most of all in the magnets Fe and FeSn, at 1.7 and 2.6 times the measured."}, "notes": ["BoltzTraP2 interpolated the bands from 449 irreducible k-points. The sums over the Fermi surface are at 300 K, without spin–orbit coupling. The plasma frequency is Drude's, unscreened. All electrons are taken to have one mean free path λ, which isn't calculated. Correlations that make electrons heavier are left out.", "These figures depend on the U, and this method can leave a real Mott insulator metallic.", "These are the figures of the magnetic order that is given, and can change much with that order.", "The remaining notes are on the crystal's structure and ground state.", "r²SCAN+U can choose the wrong magnetic order, or give one to a crystal that really has none."], "caution": "Some of these results are doubtful; see the notes after them.", "structure": {"cell": {"a": 6.486, "c": 3.989}, "sites": [["Cu", "2d", "1/3", "2/3", 0.2682], ["Ta", "1a", 0, 0, 0], ["F", "2d", "1/3", "2/3", 0.7669], ["F", "6i", 0.1431, 0.8569, 0.2557]], "relaxed_in": "r²SCAN+U (U = 3 eV on Cu)", "starting_structure": "a calculated one from the Alexandria database"}, "values": {"plasma_frequency_eV": 1.33, "rms_fermi_velocity_1e5_m_per_s": 2.51, "resistivity_times_mean_free_path_1e-16_ohm_m2": 69.5, "lowest_plasma_frequency_eV": 0.27, "highest_plasma_frequency_eV": 2.28, "resistivity_times_mean_free_path_along_best_axis_1e-16_ohm_m2": 23.8, "resistivity_times_mean_free_path_along_worst_axis_1e-16_ohm_m2": null, "spin_polarisation_of_current_percent": -100}, "ground_state": {"method": "r²SCAN+U", "program": "dft", "energy_above_hull_meV_per_atom": 141, "magnetic_order": "ferromagnetic", "kind_of_order_is_decided_in_this_method": false}, "notes_on_the_results": {"notes": ["The plasma frequency is 0.27 eV in the ab plane and 2.28 along c, with a root mean square of 1.33.", "The resistivity times λ is 1700 × 10⁻¹⁶ Ω m² in the ab plane and 23.8 along c, with a harmonic mean of 69.5. A product of over 999 isn't given as a value, since it is only rough, and the k-mesh's noise can make it far too low.", "The mean plasma frequency is 0.00 eV for the majority spin and 1.33 eV for the minority spin, which add in squares. In these sums the two spins have 0.00 and 0.14 states per eV and atom. With one relaxation time, the current's spin polarisation is 100%, in favour of the minority spin.", "Its free electrons move almost only along one direction. Such a metal often opens a gap by a Peierls distortion, which needs a larger cell or less symmetry than the relaxation allows.", "The remaining notes are on the crystal's structure and ground state.", "The lowest calculated mixture of competing phases rests on the fitted energy of Cu, with which that metal's compounds are usually off by 0.1 eV for each of its atoms, and seldom by over 0.3. Alloys and other metal-rich compounds of Cu are left out in r²SCAN+U, and one of them might lower the mixture.", "The magnetic order is undecided, since the lowest states are too close to rank with confidence.", "The Cu ions lie on a symmetry axis and, by a rough count from the net moment, may have their d level partly filled, and no run started from a Jahn–Teller distortion that alternates from ion to ion. So r²SCAN+U could have missed a gap that needs such a distortion, or an order of the orbitals or charges.", "The ground state's Fermi level lies about 0.6 eV above a gap of about 1.2 eV, with 1 electron between them for every 11 atoms, and about 0.5 eV below a gap of about 0.7 eV, with 1 hole between them for every 11 atoms.", "The crystal comes out as a metal with its U, which suits insulators: a U favours moments, and an order of charges or orbitals that would open a gap can be missed."]}, "run_times": {"this_property": ["r²SCAN+U single point with band energies, 5 runs (11 atoms, 832 k-points, spin-polarised): from 17 s (bands at 69 k-points) to 23 s (bands at 449 k-points) on 16 vCPUs (AMD EPYC), summing to 96 s.", "BoltzTraP2, band interpolation and Boltzmann transport, 3 runs (11 atoms, 2 bands): from 2 s (69 irreducible k-points) to 3 s (449 irreducible k-points) on 4 vCPUs (AMD EPYC), summing to 7 s.", "Together these used 26 vCPU-minutes."]}}